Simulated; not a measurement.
{"formula": "Mg3CuAg2", "space_group": "P4/mmm", "property": "electric field gradients and quadrupole couplings", "method": {"name": "r²SCAN", "program": "dft", "known_error": "In our tests on 74 crystals, 83 quadrupole couplings of various elements lay typically 10% from the measured ones, and within 25% four times in five, though small ones can be far off."}, "notes": ["The gradients are for atoms at rest. Vzz is the tensor's principal value of largest size. A coupling is the size of eQVzz/h, for the isotope's tabulated quadrupole moment Q (Stone, IAEA, INDC(NDS)-0833, 2021). A site's number counts its element's sites in the structure's order."], "caution": "Some of these results are doubtful; see the notes after them.", "structure": {"cell": {"a": 3.225, "c": 9.858}, "sites": [["Mg", "1a", 0, 0, 0], ["Mg", "2g", 0, 0, 0.347], ["Cu", "1d", 0.5, 0.5, 0.5], ["Ag", "2h", 0.5, 0.5, 0.1743]], "relaxed_in": "r²SCAN", "starting_structure": "a calculated one from the Alexandria database"}, "values": {"sites": {"Mg1": {"Vzz_1e21_V_per_m2": 0.03}, "Mg2": {"Vzz_1e21_V_per_m2": 0.03}, "Cu": {"Vzz_1e21_V_per_m2": 0.16, "asymmetry": 0.0, "Vzz_axis": "along c", "isotope": "63Cu", "quadrupole_coupling_size_MHz": 0.874, "highest_NQR_line_MHz": 0.437}, "Ag": {"Vzz_1e21_V_per_m2": null}}}, "ground_state": {"method": "r²SCAN", "program": "dft", "energy_above_hull_meV_per_atom": 21, "magnetic_order": "none"}, "notes_on_the_results": {"notes": ["In 10²¹ V/m², Vzz comes out as +0.06 (asymmetry 0.00) at Ag. That isn't given as a value, since it changes much with the k-points.", "At Cu, a coarser mesh of k-points changes the gradient by 9%.", "By Löwdin's projections, Cu's d orbitals hold 9.87 electrons, and dxy + dx²−y² − (dxz + dyz)/2 − dz² is 0.00, with z along the axis of Vzz. These counts move charge from anions to cations, so they compare only between sites with like neighbours, and to about 0.03 electron. A positive imbalance makes Vzz more positive, but uneven p orbitals, which aren't counted, often outweigh it.", "At Mg1 and Mg2, a coarser mesh of k-points may change the gradient by up to a quarter, or by 0.04 × 10²¹ V/m² where it is small.", "At Mg1 the asymmetry comes out as 0.00, and 25Mg's coupling and highest NQR line as 0.147 and 0.044 MHz. Only Vzz is given as a value, and it shows only that the gradient is near zero, since in a metal so small a one may be mostly the k-mesh's noise.", "At Mg2 the asymmetry comes out as 0.00, and 25Mg's coupling and highest NQR line as 0.126 and 0.038 MHz. Only Vzz is given as a value, and it shows only that the gradient is near zero, since in a metal so small a one may be mostly the k-mesh's noise."]}, "run_times": {"this_property": ["r²SCAN single point with electric field gradients (6 atoms, 3,888 k-points): 13 s on 16 vCPUs (AMD EPYC).", "r²SCAN single point with electric field gradients (6 atoms, 1,800 k-points): 22 s on 4 vCPUs (AMD EPYC).", "r²SCAN single point (6 atoms, 864 k-points): 15 s on 4 vCPUs (AMD EPYC).", "Together these used 5.9 vCPU-minutes."]}}